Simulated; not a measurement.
{"formula": "C10H12CdN10O4S2", "space_group": "P2_1/c", "property": "electric field gradients and quadrupole couplings", "method": {"name": "r²SCAN+rVV10", "program": "dft", "known_error": "In our tests on 74 crystals, 83 quadrupole couplings of various elements lay typically 10% from the measured ones, and within 25% four times in five, though small ones can be far off."}, "notes": ["The gradients are for atoms at rest. Vzz is the tensor's principal value of largest size. A coupling is the size of eQVzz/h, for the isotope's tabulated quadrupole moment Q (Stone, IAEA, INDC(NDS)-0833, 2021). A site's number counts its element's sites in the structure's order.", "Our tests had no ²H, and no ¹⁴N in a molecule. Where water or a CH₃, NH₃ or NH₄ group turns, a measured coupling is an average, and can be far smaller.", "The remaining notes are on the crystal's structure and ground state.", "The gap in r²SCAN+rVV10 is typically 20 to 30% too narrow, by our tests."], "caution": "Some of these results are doubtful; see the notes after them.", "values": {"sites": {"Cd": {"Vzz_1e21_V_per_m2": 6.75, "asymmetry": 0.87}, "C1": {"Vzz_1e21_V_per_m2": -3.31, "asymmetry": 0.07}, "C2": {"Vzz_1e21_V_per_m2": -2.7, "asymmetry": 0.46}, "C3": {"Vzz_1e21_V_per_m2": 0.86, "asymmetry": 0.87}, "C4": {"Vzz_1e21_V_per_m2": 4.06, "asymmetry": 0.4}, "C5": {"Vzz_1e21_V_per_m2": 4.02, "asymmetry": 0.76}, "O1": {"Vzz_1e21_V_per_m2": 12.1, "asymmetry": 0.17, "isotope": "17O", "quadrupole_coupling_size_MHz": 7.52, "highest_NQR_line_MHz": 2.24}, "O2": {"Vzz_1e21_V_per_m2": -13.0, "asymmetry": 0.35, "isotope": "17O", "quadrupole_coupling_size_MHz": 8.04, "highest_NQR_line_MHz": 2.36}, "N1": {"Vzz_1e21_V_per_m2": -3.16, "asymmetry": 0.3, "Vzz_axis": "towards a neighbouring C", "isotope": "14N", "quadrupole_coupling_size_MHz": 1.56, "highest_NQR_line_MHz": 1.29}, "N2": {"Vzz_1e21_V_per_m2": -7.1, "asymmetry": 0.67, "Vzz_axis": "at 41° to its shortest bond (to C)", "isotope": "14N", "quadrupole_coupling_size_MHz": 3.51, "highest_NQR_line_MHz": 3.21}, "N3": {"Vzz_1e21_V_per_m2": -9.43, "asymmetry": 0.43, "Vzz_axis": "at 52° to its shortest bond (to N)", "isotope": "14N", "quadrupole_coupling_size_MHz": 4.66, "highest_NQR_line_MHz": 4.0}, "N4": {"Vzz_1e21_V_per_m2": -4.94, "asymmetry": 0.75, "Vzz_axis": "at 90° to its shortest bond (to C)", "isotope": "14N", "quadrupole_coupling_size_MHz": 2.44, "highest_NQR_line_MHz": 2.29}, "N5": {"Vzz_1e21_V_per_m2": -8.99, "asymmetry": 0.65, "Vzz_axis": "at 45° to its shortest bond (to N)", "isotope": "14N", "quadrupole_coupling_size_MHz": 4.44, "highest_NQR_line_MHz": 4.06}, "H1": {"Vzz_1e21_V_per_m2": 2.77, "asymmetry": 0.08, "isotope": "2H", "quadrupole_coupling_size_MHz": 0.192, "highest_NQR_line_MHz": 0.148}, "H2": {"Vzz_1e21_V_per_m2": 2.68, "asymmetry": 0.04, "isotope": "2H", "quadrupole_coupling_size_MHz": 0.185, "highest_NQR_line_MHz": 0.141}, "H3": {"Vzz_1e21_V_per_m2": 2.6, "asymmetry": 0.07, "isotope": "2H", "quadrupole_coupling_size_MHz": 0.18, "highest_NQR_line_MHz": 0.138}, "H4": {"Vzz_1e21_V_per_m2": 2.66, "asymmetry": 0.04, "isotope": "2H", "quadrupole_coupling_size_MHz": 0.184, "highest_NQR_line_MHz": 0.14}, "H5": {"Vzz_1e21_V_per_m2": 2.71, "asymmetry": 0.08, "isotope": "2H", "quadrupole_coupling_size_MHz": 0.187, "highest_NQR_line_MHz": 0.144}, "H6": {"Vzz_1e21_V_per_m2": 2.09, "asymmetry": 0.2, "isotope": "2H", "quadrupole_coupling_size_MHz": 0.145, "highest_NQR_line_MHz": 0.116}, "S": {"Vzz_1e21_V_per_m2": 21.0, "asymmetry": 0.25, "isotope": "33S", "quadrupole_coupling_size_MHz": 35.2, "highest_NQR_line_MHz": 17.8}}}, "structure": {"cell": {"a": 12.273, "b": 6.897, "c": 10.668, "beta": 105.83}, "sites": [["Cd", "2a", 0, 0, 0], ["C", "4e", 0.0732, 0.1469, 0.3149], ["C", "4e", 0.1962, 0.7184, 0.1978], ["C", "4e", 0.3449, 0.2097, 0.765], ["C", "4e", 0.3599, 0.5018, 0.3058], ["C", "4e", 0.41, 0.338, 0.8727], ["O", "4e", 0.4187, 0.5176, 0.8368], ["O", "4e", 0.451, 0.223, 0.4839], ["N", "4e", 0.026, 0.1052, 0.2071], ["N", "4e", 0.1662, 0.6868, 0.5863], ["N", "4e", 0.2472, 0.7222, 0.5251], ["N", "4e", 0.2931, 0.6269, 0.2039], ["N", "4e", 0.3239, 0.6658, 0.0951], ["H", "4e", 0.1523, 0.714, 0.2725], ["H", "4e", 0.2557, 0.2523, 0.7432], ["H", "4e", 0.3318, 0.5287, 0.3925], ["H", "4e", 0.3715, 0.2377, 0.6769], ["H", "4e", 0.4483, 0.5454, 0.3254], ["H", "4e", 0.4682, 0.5949, 0.9126], ["S", "4e", 0.1389, 0.2058, 0.4641]], "relaxed_in": "r²SCAN+rVV10", "starting_structure": "a measured one from the Crystallography Open Database"}, "ground_state": {"method": "r²SCAN+rVV10", "program": "dft", "energy_above_hull_meV_per_atom": 262, "magnetic_order": "none"}, "notes_on_the_results": {"notes": ["By Löwdin's projections, N2's p orbital along the axis of Vzz holds 1.54 electrons, and the two across it 1.15 each on average; N3's p orbital along the axis of Vzz holds 1.48 electrons, and the two across it 1.05 each on average; N5's p orbital along the axis of Vzz holds 1.47 electrons, and the two across it 1.05 each on average. These counts move charge from anions to cations, so they compare only between sites with like neighbours, and to about 0.03 electron. In our tests such counts followed large changes of a gradient, but not always those of about 10%.", "Where the asymmetry is near 1, Vzz's sign and axis say little."]}, "run_times": {"this_property": ["r²SCAN+rVV10 single point with electric field gradients (78 atoms, 50 k-points): 40 s on 16 vCPUs (AMD EPYC).", "r²SCAN+rVV10 single point (78 atoms, 50 k-points): 58 s on 16 vCPUs (AMD EPYC).", "Together these used 26 vCPU-minutes."]}}